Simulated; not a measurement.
{"step": "Ta(CH3NCH2)(N(CH3)2)* → Ta(N(CH3)2)* + CH3NCH2*", "face": "Al₃Ta(110)", "about": "Part of a network of reactions for the thermal atomic layer deposition of Al3Ta on itself. The slab was cut from the crystal at rev-vdW-DF2's lattice (a = 3.846, c = 8.550 Å), and is 8.1 Å thick, with its lowest 57% of atoms held and Al outermost. In rev-vdW-DF2 it had the lowest surface energy of 23 endings of 9 low-index faces that aren't polar, each in its smallest cell, at chemical potentials midway between those of the film's equilibria with its two neighbouring solids. In rev-vdW-DF2's tests of this slab with Cl, CO and an adatom, a finer k-mesh than the energies' moved an energy of adsorption by up to 0.01 eV (0.7%), a wider cell (where the site was the same) by 0.01 eV (0.6%), and more held layers by 0.04 eV (2.3%), where the percentages are of those energies' mean size.", "method": "Plane-wave PAW DFT in our DFT code. rev-vdW-DF2 made the structures and vibrations, from starts that learned potentials proposed, and r²SCAN+rVV10, optB88-vdW and RPBE are single points on those structures. optB88-vdW is close kin to rev-vdW-DF2, so their agreement shows little, and RPBE has no dispersion, so it binds large fragments too weakly. A star marks what is adsorbed. Each fragment is alone in its cell on a clean face, where a film that grows is crowded and rough. Energies are electronic, with no zero-point energy unless they say so. The slab is Al66Ta18, with its lowest 48 atoms held, in a cell of 1.40 nm² by 25 Å, with a dipole correction. Its k-mesh is 2×2 shifted for structures and 3×3 for energies, which are extrapolated from a Gaussian smearing of 0.2 eV. Each energy had a search for lower electronic states. rev-vdW-DF2's also tested for a magnet, and the other methods have spin only where it found one. Wavenumbers are with the slab held still, so by the reduced mass the stretch of a bond to one of its atoms is too low, by up to about half where that atom is much the lighter. Reactants and products are each at their lowest found, and apart, from runs that aren't among those timed here. Atoms count as bonded within 1.22 times the sum of their covalent radii plus 0.1 Å, and hollows of different stacking aren't told apart.", "search": "The learned potential PET-MAD began 18 scans and 40 guesses with the bonds half made, and refined the lowest, which it also tried at 24 other places. Another learned potential climbed from 32 copies of the lowest tops. DFT tried 3 of the lowest paths, and a lower one may exist. Moves between sites and conformers are taken to be faster than the step. One calculator jumped between all these structures, which is the likely cause of any warning on its trajectory's energy.", "known_errors": ["Against 15 barriers of small molecules on Ru, Rh, Ir and NiAl, derived from measurements (three are those of functionals that match molecular beams, one of them RPBE), the mean absolute error was 0.41 eV (46% of the mean size) in rev-vdW-DF2, 0.50 (55%) in r²SCAN+rVV10, 0.35 (39%) in optB88-vdW and 0.16 (18%) in RPBE. On average rev-vdW-DF2 put the 7 from the gas 0.56 eV (77%) too low, the 5 splittings on the surface 0.29 eV (31%) too low and the 3 recombinations 0.28 eV (22%) too high. In rev-vdW-DF2, 29 differences between them of over 0.2 eV (0.87 on average) were 58% off, and 86% had the right sign. So rev-vdW-DF2 missed our pass mark (0.2 eV and 25%, with differences under 50% off and 85% right in sign). RPBE met it. Trends between faces are barely tested. No measured case had a halogen, a precursor or a large ligand, or was on Mo or a silicide.", "In all 26 whole reactions that were checked against tabulated enthalpies (of metal halides, carbonyls and RuO₄), all four methods put the way from the gaseous precursor to the film too far uphill, by a mean 1.6 to 1.9 eV a molecule (47% to 57% of the mean size). Their spread doesn't show this error, and how it's shared among the steps is unknown.", "A random 162 steps were searched again on PET-MAD alone, about three times as hard and from another seed. In rev-vdW-DF2 its top was over 0.1 eV lower (about 14% of a typical barrier) in 24, and that much higher in 11. Only 10 of the lower ones were converged saddles that lead to the products, and those were at most 0.5 eV lower.", "As a test of the program alone, VASP made r²SCAN+rVV10 single points on the same structures for 1099 steps of smaller fragments without spin. Its barriers differed from our DFT code's by a mean 0.004 eV (0.6% of their mean size), and by at most 0.03."], "outcome": "The top is a saddle that was converged on DFT's forces, with a negative curvature along its mode. DFT relaxations from its two sides gave the structures before and after it. Those could stop at 0.05 eV/Å, so either may be a shelf and no true minimum.", "top_above_the_reactants_eV": {"rev-vdW-DF2": 1.94, "r²SCAN+rVV10": 2.08, "optB88-vdW": 1.94, "RPBE": 1.85, "range": "0.23 eV, 12% of their mean size (0.14 eV without RPBE)"}, "reaction_energy_eV": {"rev-vdW-DF2": 1.34, "r²SCAN+rVV10": 1.41, "optB88-vdW": 1.31, "RPBE": 1.0, "range": "0.41 eV, 32% of their mean size (0.10 eV without RPBE)", "signs": "agree"}, "rates": {"about": "By transition-state theory, at kT/h over the highest in free energy of the top and the two sides, with no tunnelling, diffusion or count of equivalent paths. Where two fragments meet, a constant is per site, and is to be multiplied by both coverages. The adsorbate's atoms vibrate harmonically on a rigid slab, with imaginary modes and those under 50 cm⁻¹ raised to that, which understates the entropy of what is loosely bound.", "°C": [200, 300, 400], "forward": {"rev-vdW-DF2_zero_point_change_to_the_top_eV": -0.07, "rev-vdW-DF2_prefactor_over_the_top_at_300_°C_per_s": "1.9e+13", "log10_rate_constant_per_s": {"rev-vdW-DF2": [-6.7, -3.2, -0.7], "r²SCAN+rVV10": [-8.1, -4.4, -1.7], "optB88-vdW": [-6.7, -3.2, -0.7], "RPBE": [-5.7, -2.3, 0.0], "range": [2.4, 2.1, 1.7], "range_without_RPBE": [1.4, 1.2, 1.0]}}, "backward": {"rev-vdW-DF2_zero_point_change_to_the_top_eV": -0.07, "rev-vdW-DF2_prefactor_over_the_top_at_300_°C_per_s": "3.2e+12", "log10_rate_constant_per_s": {"rev-vdW-DF2": [6.8, 7.8, 8.5], "r²SCAN+rVV10": [6.1, 7.3, 8.1], "optB88-vdW": [6.5, 7.6, 8.3], "RPBE": [4.1, 5.6, 6.7], "range": [2.7, 2.2, 1.8], "range_without_RPBE": [0.7, 0.5, 0.4]}}}, "in_rev-vdW-DF2": {"apart": {"Ta(CH3NCH2)(N(CH3)2)*": "Ta to 4 Al and 1 Ta; N to 1 Al (×2)", "Ta(N(CH3)2)*": "Ta to 5 Al", "CH3NCH2*": "C to 1 Ta; N to 2 Al"}, "along_the_path": {"before": {"eV_against_the_top_on_the_structures_mesh": -0.57, "parting_Ta1–C2_Å": 2.49, "bonded": "Ta to 5 Al and 1 Ta; C to 1 Al and 1 Ta; N to 2 Al"}, "top": {"eV_against_the_top_on_the_structures_mesh": 0.0, "parting_Ta1–C2_Å": 3.38, "bonded": "Ta to 5 Al and 1 Ta; C to 2 Al and 1 Ta; N to 2 Al"}, "after": {"eV_against_the_top_on_the_structures_mesh": -0.58, "parting_Ta1–C2_Å": 5.01, "bonded": "Ta to 5 Al and 1 Ta; C to 1 Al and 1 Ta; N to 2 Al"}}, "at_the_top": {"bonds_to_the_slab_Å": {"Ta1–Al(s)": [2.64, 2.64, 2.72, 2.96, 3.15], "Ta1–Ta(s)": [3.06], "C2–Ta(s)": [2.41], "C2–Al(s)": [2.5, 2.54], "N5–Al(s)": [1.94, 1.96]}, "own_bonds_Å": {"C2–H3": 1.14, "C2–N5": 1.49, "N5–C6": 1.47, "Ta1–N14": 1.97, "C10–N14": 1.45, "Ta1–C15": 2.76, "N14–C15": 1.46}, "bader_charge_e": -1.87, "bader_charges_e": {"Ta1": 0.1, "C2": -0.14, "N5": -1.54, "C6": 0.31, "C10": 0.36, "N14": -1.14, "C15": 0.3}, "work_function_eV": {"clean": 4.01, "with_it": 3.43}, "d_band_centre_of_the_bonded_atoms_when_clean_eV": 0.47, "largest_move_of_a_slab_atom_Å": 0.31, "wavenumbers_cm-1": "75i 38 49 68 105 116 123 134 144 154 183 214 260 275 291 308 334 450 517 526 613 837 901 1036 1040 1053 1060 1083 1106 1130 1148 1170 1243 1363 1385 1386 1389 1406 1422 1428 1432 1440 1457 2403 2828 2843 2870 2893 2898 2912 2928 2951 2991 3002", "structure_Å": "Ta1 0.00 0.00 1.20; C2 -3.31 0.64 1.20; H3 -2.37 0.25 1.71; H4 -4.13 0.20 1.81; N5 -3.34 2.13 1.32; C6 -3.31 2.68 2.68; H7 -3.33 3.78 2.63; H8 -4.18 2.33 3.26; H9 -2.39 2.36 3.21; C10 2.08 0.70 3.54; H11 2.49 1.46 2.86; H12 2.87 -0.06 3.74; H13 1.82 1.18 4.50; N14 0.92 0.08 2.94; C15 0.29 -0.93 3.78; H16 -0.56 -1.41 3.25; H17 0.99 -1.74 4.04; H18 -0.11 -0.49 4.71; Ta(s) 1.98 0.09 -1.13; Al(s) -0.69 0.11 -1.35; Al(s) -1.86 -2.03 0.11; Al(s) 0.75 2.37 0.10; Al(s) 0.76 -2.25 0.06; Al(s) -1.82 2.31 0.09; Ta(s) -3.36 0.08 -1.15; Al(s) -4.78 2.36 0.04"}}, "run_times": ["a search for a fragment's poses with the learned potential PET-MAD (102 atoms): 1,171 s on 16 vCPUs (Intel Xeon).", "a search for a step's saddles with the learned potential PET-MAD (102 atoms): 1,916 s on 16 vCPUs (AMD EPYC).", "rev-vdW-DF2 search for a saddle and its ends in our DFT code, with the learned potential PET-MAD choosing the steps, 2 runs (102 atoms): 510 to 1,033 s each on 16 vCPUs (AMD EPYC, Intel Xeon).", "rev-vdW-DF2 relaxation of a slab in our DFT code (84 atoms): 35 s on 16 vCPUs (AMD EPYC).", "rev-vdW-DF2 single point on a slab in our DFT code, with a search for lower electronic states, 3 runs (84 to 102 atoms): 18 to 254 s each on 16 vCPUs (AMD EPYC).", "r²SCAN+rVV10 single point on a slab in our DFT code, with a search for lower electronic states, 2 runs (84 to 102 atoms): 126 to 148 s each on 16 vCPUs (AMD EPYC).", "optB88-vdW single point on a slab in our DFT code, with a search for lower electronic states, 2 runs (84 to 102 atoms): 29 to 272 s each on 16 vCPUs (AMD EPYC, Intel Xeon).", "RPBE single point on a slab in our DFT code, with a search for lower electronic states, 2 runs (84 to 102 atoms): 28 to 130 s each on 16 vCPUs (AMD EPYC, Intel Xeon).", "searches for saddles and their ends with a learned potential, and not DFT (102 atoms): 39 s on one shared H100.", "rev-vdW-DF2 force constants of an adsorbate by finite differences in our DFT code, 3 runs (102 atoms): 514 to 1,690 s each on 16 vCPUs (AMD EPYC, Intel Xeon)."]}